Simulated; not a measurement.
{"formula": "Au3InSn", "space_group": "Pmmn", "property": "relaxed structure and formation energy", "method": {"name": "r²SCAN", "program": "dft", "known_error": "On alloys and other crystals with few anions or none in our tests, it missed measured formation enthalpies by 0.05 eV per atom and volumes by 1.5% on average. Its competing phases and elements may have used any of our builds. Put on one zero, their energies agreed within 0.13 meV per atom in nine of ten, but about one magnetic run in fifty ended in another state."}, "notes": ["A learned potential took the relaxation's first steps, and DFT finished it. No distortion of lower symmetry was looked for, except any that an order of spins or orbitals brings, so the crystal may be unstable against one.", "The values with spin–orbit coupling rest on a further run, with no atom moved. All the others leave it out.", "The hull is built from a list of measured and predicted phases of these elements, in the same method. Most of those were relaxed by a learned potential and then loosely by DFT, which in a few left the potential's cell as it was.", "In our tests the cohesive energies of 22 transition metals missed by 0.4 eV per atom on average, and a compound carries its elements' errors in proportion.", "The states at the Fermi level are averaged over about 0.1 eV.", "A label such as Au1 counts that element's sites, in the structure's order.", "The formation energy is relative to fcc Au, tetragonal In and grey Sn.", "Our list of phases has no other structure of this formula, so none was compared.", "r²SCAN puts grey tin, the reference for Sn, about 0.1 eV per atom too far below white tin, the metal (against the real difference in Mehl et al., arXiv:2010.07168). So a metal's formation energy can be about 0.1 eV too high for each Sn atom, as our fit to measured intermetallics also finds, with a wide scatter. That changes its energy above the hull only where elemental Sn is a competing phase."], "values": {"formation_energy_eV_per_atom": -0.145, "energy_above_hull_meV_per_atom": 26, "cohesive_energy_eV_per_atom": 3.33, "band_gap_eV": 0.0, "states_at_fermi_level_per_eV_per_atom": 0.37, "unenhanced_sommerfeld_coefficient_mJ_per_K2_per_mol_of_atoms": 0.88, "density_g_per_cm3": 12.88, "volume_Å3_per_atom": 21.26, "magnetic_order": "none", "formation_energy_with_spin_orbit_eV_per_atom": -0.145, "band_gap_with_spin_orbit_eV": 0.0, "states_at_fermi_level_with_spin_orbit_per_eV_per_atom": 0.38, "dimensions_of_bonding": 3, "is_polar": false, "nearest_neighbours_Å": {"Au–Au": 2.79, "Au–In": 2.79, "Au–Sn": 2.83}, "neighbours": {"Au1": "4 Sn (2 at 2.83 and 2 at 2.84 Å), 4 Au at 2.96 Å and 1 In at 3.23 Å", "Au2": "4 Au (1 at 2.79, 1 at 2.85 and 2 at 2.96 Å), 3 In (1 at 2.79 and 2 at 2.85 Å) and 2 Sn at 3.10 Å", "In": "7 Au (2 at 2.79, 4 at 2.85 and 1 at 3.23 Å) and 4 In at 3.54 Å", "Sn": "8 Au (2 at 2.83, 2 at 2.84 and 4 at 3.10 Å)"}, "shortest_distances_of_other_pairs_Å": {"Sn–Sn": 3.88}, "lowest_mixture_of_other_formulas": [{"formula": "Au2InSn", "space_group": "P2_1/m", "share_of_atoms": 0.8, "formation_energy_eV_per_atom": -0.214, "structure_is_from": "Alexandria"}, {"formula": "Au", "share_of_atoms": 0.2}], "energy_above_that_mixture_meV_per_atom": 26}, "structure": {"origin_choice": 2, "cell": {"a": 3.899, "b": 5.632, "c": 9.681}, "sites": [["Au", "2a", 0.25, 0.25, 0.1194], ["Au", "4e", 0.25, 0.0026, 0.7027], ["In", "2a", 0.25, 0.25, 0.4531], ["Sn", "2b", 0.25, 0.75, 0.0937]], "relaxed_in": "r²SCAN", "before_relaxation": {"source": "a calculated one from the Alexandria database", "space_group": "Pmmn", "origin_choice": 2, "cell": {"a": 3.847, "b": 5.763, "c": 9.862}, "sites": [["Au", "2a", 0.25, 0.25, 0.1208], ["Au", "4e", 0.25, 0.0035, 0.7036], ["In", "2a", 0.25, 0.25, 0.456], ["Sn", "2b", 0.25, 0.75, 0.0941]]}}, "notes_on_the_results": {"notes": ["The relaxed crystal is itself among the listed phases, one from Alexandria.", "No lower state came from starting with parallel spins."]}, "run_times": {"relaxation_and_ground_state": ["The learned potential PET-MAD, first guess at the structure, which DFT may not use (10 atoms): 10 s on 4 vCPUs (Intel Xeon).", "r²SCAN single point, 5 runs (10 atoms): from 12 s (150 k-points, light settings) to 33 s (420 k-points) on 4 vCPUs (AMD EPYC), summing to 95 s.", "r²SCAN relaxation, 2 runs (10 atoms): 15 s (180 k-points, 6 steps) and 18 s (420 k-points, 5 steps) on 16 vCPUs (AMD EPYC).", "r²SCAN single point with band energies (10 atoms, 210 k-points, bands at 197 k-points): 11 s on 16 vCPUs (AMD EPYC).", "r²SCAN single point with density of states (10 atoms, 108 k-points, 864-point k-mesh for the density of states): 16 s on 16 vCPUs (AMD EPYC).", "r²SCAN+SOC single point with density of states (10 atoms, 108 k-points, 864-point k-mesh for the density of states): 48 s on 16 vCPUs (AMD EPYC).", "Together these used 36 vCPU-minutes."]}}